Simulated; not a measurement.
{"material": "amorphous SiO₂/largely crystalline HfO₂ with an oxide layer of 75% Po and 25% Dy", "family": "dipole layers between amorphous silica and largely crystalline hafnia", "design": {"dopant": "Dy", "codopant": "Po", "share": 75}, "added_cations_1e14_per_cm2": {"Dy": 1.81, "Po": 5.44}, "method": "Learned potentials made this structure. NEP89 quenched the two films, and PET-MAD relaxed them, and then, with every mass set to 25 u, melted the middle of the stack at 5000 K, held it at 3200 K for 4.5 ps, cooled it to 1400 K in 9 ps and then to 100 K, and relaxed it. r²SCAN in our DFT code at 500 eV (PAW, Γ point, dipole correction) then relaxed it for up to 12 steps, towards 0.12 eV/Å. Atoms tagged 0 stayed where the potentials put them, and those tagged 2 moved as one body. The undoped stacks' and crystalline oxides' values were calculated beforehand in our DFT code, with the same PAW files. A threshold shift is the vacuum step of a blank, which is the same stack with a layer of HfO₂, less this stack's. The learned potential is poor for open 4f shells, so it melted Y in place of Dy, and only the DFT relaxation tells the two apart. There Dy is trivalent, with its 4f electrons held in the core, so their levels are left out of the gap.", "check_against_measurements": "This method missed its check: for six elements, differences between mean shifts were 0.32 V off, where 0.25 was allowed and predicting no change gives 0.44. That supports a large change's direction, and not its size. The other quantities are unchecked. Measured with Dy alone, in other stacks: about −0.25 V from a 1 nm cap, of which an unknown share reached the interface (Van Elshocht et al., Journal of Vacuum Science and Technology B 27, 209, 2009). No measured shift was compared for Po.", "limits": "There is no silicon channel, gate metal or fixed charge, and the layer was put at the interface by hand. The potentials have no explicit long-range electrostatics. PET-MAD's energies favour large dipoles more than r²SCAN's do, so it probably exaggerates differences between layers. The slab's free faces can set its gap. The melt's height is fixed by an assumed volume for each oxide, which the added thickness mostly repeats.", "note": "This is one small glass. Its step scatters from glass to glass by 0.6 to 1.2 V, depending on the layer, so only the mean of many is a prediction. A state's shares are as our DFT code divides it among the atoms, and another division would give other shares.", "caution": "Some of these results are doubtful; see the notes after them.", "zero_of_the_shifts": "The blank only adds HfO₂ to HfO₂, which should shift nothing, yet its vacuum step lies 0.26 ± 0.05 V from that of the stack with no layer, for an unknown cause. So the zero of these shifts is unsure by about that much, and those from the blank were mostly more negative than the measured ones.", "threshold_shift_of_all_cells_V": {"mean": -0.756, "standard_error": 0.068, "cells": 127, "mean_from_the_stack_with_no_layer": -0.495}, "r2SCAN": {"vacuum_step_hafnia_less_silica_eV": -0.847, "slab_gap_eV": 3.288, "highest_filled_state_shares": {"Si": 0.04, "O": 0.95, "Hf": 0.0, "Dy": 0.0, "Po": 0.0}, "lowest_empty_state_shares": {"Si": 0.03, "O": 0.49, "Hf": 0.02, "Dy": 0.0, "Po": 0.46}, "threshold_shift_V": -1.006, "largest_force_left_eV_per_angstrom": 0.065, "dopants": {"Dy": {"effective_coordination_number": 4.9, "oxygen_bond_angstrom": 2.253, "share_of_its_oxygens_on_Si": 0.2, "share_of_its_oxygens_on_Hf": 0.6}, "Po": {"effective_coordination_number": 3.55, "oxygen_bond_angstrom": 2.081, "share_of_its_oxygens_on_Si": 0.28, "share_of_its_oxygens_on_Hf": 0.56}}, "Si_O_Si_bridges": 44, "oxygens_on_one_Si": 8, "O_O_bonds": 0}, "structure_from_the_learned_potentials": {"cell_angstrom": [10.5, 10.5, 29.0], "elements": "Si Si Si O O O O O Si O O O O O O O O O Si O Si O O O Si O O O O O Si O Si O O Si Si O Si Si Si O O O Si O O O Si O O Si O Si Si O O O O O O O O Si O O O Si Si O Si Si Hf O O Hf Hf O Hf O O O O O O Hf O Hf O Hf Hf O O Hf Hf O O O O Hf O O Hf O O O O Hf Hf Hf O Hf O O O O O Hf O O O O O Hf O Hf Hf O Hf O O O Hf O Hf O O O O O Hf O O O O O Dy O O O Po O Po Po O O Po O O O O Dy O O O Po Po", "tags": "10100011001001011011010010101011010110001111011001101101000110010101100012212221222112122222121212221112112111221111212111212122111122222121112111111111111111111111111", "positions_angstrom": [[5.147, 9.437, 10.469], [5.356, 6.507, 5.668], [5.471, 1.713, 9.032], [4.18, 5.397, 5.508], [1.628, 4.806, 5.436], [1.114, 8.47, 7.602], [1.915, 2.212, 9.974], [4.296, 4.416, 12.145], [8.049, 5.33, 5.88], [6.78, 2.412, 8.333], [1.095, 3.238, 18.207], [6.089, 2.103, 5.816], [2.906, 4.525, 7.732], [1.149, 3.878, 12.052], [0.042, 10.028, 5.804], [8.052, 2.739, 10.751], [6.655, 4.795, 11.128], [6.75, 5.894, 5.075], [3.2, 5.529, 8.943], [5.851, 9.379, 11.924], [1.043, 8.726, 6.01], [5.564, 8.167, 9.526], [2.514, 9.02, 5.451], [9.442, 9.755, 8.136], [0.42, 1.872, 9.293], [4.476, 9.098, 7.355], [3.527, 9.3, 10.52], [7.927, 3.803, 6.389], [1.471, 7.699, 14.283], [8.487, 1.21, 6.585], [8.172, 4.361, 10.762], [2.101, 9.632, 12.621], [0.017, 8.71, 8.76], [9.17, 4.759, 11.994], [3.513, 2.834, 5.795], [2.597, 8.878, 14.046], [8.911, 1.57, 11.458], [0.571, 7.324, 5.35], [4.574, 1.642, 6.168], [4.758, 7.742, 8.188], [1.373, 3.73, 10.431], [9.947, 1.038, 10.306], [5.678, 0.315, 9.798], [9.719, 2.263, 12.715], [0.358, 5.767, 5.789], [10.498, 3.46, 9.568], [0.907, 9.331, 10.009], [5.62, 6.753, 7.251], [9.351, 6.058, 8.315], [2.077, 5.1, 10.015], [8.619, 5.108, 9.408], [4.083, 9.208, 5.774], [4.617, 5.301, 9.673], [10.188, 3.834, 12.878], [9.804, 0.37, 7.008], [9.739, 7.373, 9.171], [4.896, 7.964, 5.049], [0.142, 5.61, 7.41], [4.504, 1.344, 7.772], [8.007, 0.373, 12.033], [1.639, 7.393, 11.553], [0.369, 1.413, 7.712], [4.37, 0.25, 5.35], [5.173, 4.271, 10.785], [9.456, 5.36, 5.054], [4.77, 3.434, 14.918], [3.315, 7.041, 8.355], [2.078, 8.849, 11.095], [6.706, 10.375, 12.927], [8.207, 6.273, 7.201], [3.06, 4.377, 6.108], [7.349, 2.369, 6.797], [6.444, 7.547, 18.468], [9.877, 5.165, 23.895], [6.38, 7.972, 23.95], [8.117, 10.153, 19.838], [1.13, 9.123, 23.519], [9.879, 10.415, 23.896], [8.127, 3.872, 23.524], [2.836, 3.744, 19.961], [1.129, 7.653, 22.128], [1.127, 5.129, 21.937], [2.877, 5.165, 23.89], [6.127, 2.174, 16.417], [5.838, 1.168, 13.405], [2.879, 1.289, 22.42], [2.925, 1.039, 20.308], [8.13, 9.122, 23.523], [6.375, 2.722, 23.951], [6.378, 1.286, 22.425], [1.128, 3.873, 23.518], [8.126, 2.402, 22.137], [4.552, 5.842, 15.338], [2.879, 6.539, 22.42], [7.983, 4.846, 19.726], [4.637, 10.378, 21.938], [6.384, 8.955, 19.958], [2.879, 7.975, 23.946], [4.634, 5.129, 21.939], [4.629, 3.873, 23.521], [6.509, 8.015, 16.356], [2.945, 6.245, 19.82], [1.267, 9.926, 19.946], [8.129, 7.652, 22.134], [6.345, 6.255, 20.238], [4.56, 3.425, 18.13], [8.128, 5.126, 21.94], [9.88, 7.498, 18.591], [5.826, 4.397, 16.528], [2.863, 2.152, 18.538], [4.631, 7.653, 22.132], [9.876, 1.287, 22.423], [4.479, 8.423, 18.369], [6.307, 3.62, 20.104], [10.404, 4.29, 14.386], [9.625, 3.635, 19.636], [8.128, 10.377, 21.941], [6.292, 2.135, 18.579], [6.378, 5.163, 23.897], [9.889, 0.982, 20.27], [9.902, 8.973, 20.016], [7.357, 3.856, 17.863], [1.127, 10.378, 21.936], [10.076, 1.887, 18.46], [9.882, 7.974, 23.946], [4.568, 9.989, 19.878], [4.632, 9.123, 23.521], [1.126, 2.402, 22.129], [0.95, 4.7, 19.691], [7.172, 5.429, 15.454], [6.389, 0.949, 20.304], [9.992, 0.951, 16.527], [6.38, 6.536, 22.424], [4.629, 2.404, 22.131], [9.878, 6.538, 22.422], [6.379, 10.413, 23.899], [2.88, 10.416, 23.889], [8.093, 1.109, 18.366], [2.876, 2.725, 23.944], [5.001, 2.788, 10.155], [4.651, 4.788, 19.763], [8.173, 6.282, 18.285], [9.879, 2.724, 23.948], [1.331, 8.452, 18.409], [2.388, 10.031, 15.209], [5.223, 5.832, 17.992], [9.308, 5.733, 15.758], [9.061, 7.078, 14.08], [8.153, 8.875, 18.195], [10.16, 9.87, 14.401], [2.841, 7.166, 17.967], [2.629, 1.912, 16.368], [10.359, 8.215, 13.074], [0.999, 1.072, 15.099], [2.976, 2.165, 13.676], [1.261, 0.732, 18.44], [3.188, 4.164, 13.808], [0.781, 5.922, 18.101], [7.166, 9.499, 14.2], [4.122, 8.43, 14.173], [9.772, 7.681, 16.565], [8.572, 9.399, 15.98], [4.609, 0.846, 18.345], [2.931, 8.99, 20.38], [9.871, 6.16, 20.279], [4.617, 1.34, 15.172], [5.902, 7.208, 14.602]]}, "structure_after_r2SCAN": {"cell_angstrom": [10.5, 10.5, 29.0], "elements": "Si Si Si O O O O O Si O O O O O O O O O Si O Si O O O Si O O O O O Si O Si O O Si Si O Si Si Si O O O Si O O O Si O O Si O Si Si O O O O O O O O Si O O O Si Si O Si Si Hf O O Hf Hf O Hf O O O O O O Hf O Hf O Hf Hf O O Hf Hf O O O O Hf O O Hf O O O O Hf Hf Hf O Hf O O O O O Hf O O O O O Hf O Hf Hf O Hf O O O Hf O Hf O O O O O Hf O O O O O Dy O O O Po O Po Po O O Po O O O O Dy O O O Po Po", "tags": "10100011001001011011010010101011010110001111011001101101000110010101100012212221222112122222121212221112112111221111212111212122111122222121112111111111111111111111111", "positions_angstrom": [[5.157, 9.459, 10.389], [5.356, 6.507, 5.668], [5.478, 1.71, 9.02], [4.18, 5.397, 5.508], [1.628, 4.806, 5.436], [1.114, 8.47, 7.602], [1.935, 2.204, 9.929], [4.211, 4.464, 12.047], [8.049, 5.33, 5.88], [6.78, 2.412, 8.333], [0.989, 3.092, 17.791], [6.089, 2.103, 5.816], [2.906, 4.525, 7.732], [1.126, 3.842, 11.988], [0.042, 10.028, 5.804], [8.051, 2.695, 10.677], [6.638, 4.743, 11.118], [6.75, 5.894, 5.075], [3.219, 5.531, 8.934], [5.843, 9.304, 11.838], [1.043, 8.726, 6.01], [5.566, 8.148, 9.516], [2.514, 9.02, 5.451], [9.442, 9.755, 8.136], [0.442, 1.874, 9.268], [4.476, 9.098, 7.355], [3.538, 9.467, 10.38], [7.927, 3.803, 6.389], [1.482, 7.514, 14.077], [8.487, 1.21, 6.585], [8.147, 4.317, 10.719], [2.098, 9.58, 12.523], [0.017, 8.71, 8.76], [9.152, 4.682, 11.945], [3.513, 2.834, 5.795], [2.567, 8.745, 13.903], [8.908, 1.518, 11.368], [0.571, 7.324, 5.35], [4.574, 1.642, 6.168], [4.758, 7.742, 8.188], [1.391, 3.716, 10.373], [9.979, 1.017, 10.252], [5.773, 0.31, 9.751], [9.7, 2.19, 12.644], [0.358, 5.767, 5.789], [10.51, 3.458, 9.522], [0.888, 9.311, 10.016], [5.62, 6.753, 7.251], [9.351, 6.058, 8.315], [2.108, 5.077, 10.003], [8.614, 5.094, 9.392], [4.083, 9.208, 5.774], [4.661, 5.276, 9.597], [10.168, 3.758, 12.805], [9.804, 0.37, 7.008], [9.737, 7.371, 9.174], [4.896, 7.964, 5.049], [0.142, 5.61, 7.41], [4.504, 1.344, 7.772], [8.017, 0.291, 11.873], [1.94, 7.334, 11.35], [0.369, 1.413, 7.712], [4.37, 0.25, 5.35], [5.148, 4.253, 10.746], [9.456, 5.36, 5.054], [4.67, 3.31, 14.644], [3.315, 7.041, 8.355], [2.161, 8.847, 10.991], [6.707, 10.35, 12.764], [8.207, 6.273, 7.201], [3.06, 4.377, 6.108], [7.349, 2.369, 6.797], [6.344, 7.376, 18.079], [9.765, 4.973, 23.454], [6.268, 7.78, 23.51], [8.012, 9.975, 19.436], [1.019, 8.931, 23.079], [9.767, 10.223, 23.456], [8.016, 3.68, 23.083], [2.741, 3.566, 19.523], [1.017, 7.461, 21.688], [1.015, 4.937, 21.496], [2.766, 4.973, 23.45], [6.102, 1.991, 16.007], [5.82, 1.163, 13.126], [2.767, 1.097, 21.98], [2.814, 0.838, 19.857], [8.019, 8.93, 23.083], [6.264, 2.53, 23.511], [6.266, 1.094, 21.985], [1.016, 3.681, 23.078], [8.014, 2.209, 21.697], [4.464, 5.727, 14.979], [2.768, 6.347, 21.98], [7.892, 4.677, 19.303], [4.525, 10.186, 21.498], [6.265, 8.78, 19.57], [2.768, 7.783, 23.506], [4.522, 4.937, 21.498], [4.517, 3.681, 23.08], [6.444, 7.845, 16.013], [2.819, 6.059, 19.409], [1.165, 9.774, 19.505], [8.018, 7.46, 21.694], [6.267, 6.074, 19.807], [4.485, 3.242, 17.706], [8.016, 4.934, 21.5], [9.78, 7.361, 18.205], [5.783, 4.258, 16.161], [2.755, 1.997, 18.114], [4.519, 7.461, 21.692], [9.765, 1.095, 21.983], [4.404, 8.258, 17.914], [6.216, 3.44, 19.667], [10.425, 4.17, 14.311], [9.525, 3.47, 19.223], [8.016, 10.185, 21.5], [6.207, 1.938, 18.141], [6.266, 4.971, 23.457], [9.76, 0.822, 19.828], [9.81, 8.814, 19.634], [7.311, 3.664, 17.456], [1.015, 10.186, 21.496], [9.954, 1.755, 18.042], [9.77, 7.782, 23.506], [4.468, 9.816, 19.435], [4.52, 8.931, 23.081], [1.015, 2.21, 21.689], [0.849, 4.549, 19.249], [7.084, 5.306, 15.054], [6.29, 0.774, 19.853], [9.916, 0.93, 16.074], [6.268, 6.344, 21.984], [4.517, 2.211, 21.691], [9.766, 6.346, 21.982], [6.267, 10.221, 23.459], [2.768, 10.223, 23.449], [7.998, 0.855, 17.873], [2.765, 2.533, 23.504], [4.975, 2.76, 10.144], [4.559, 4.59, 19.349], [8.102, 6.093, 17.817], [9.767, 2.532, 23.508], [1.201, 8.311, 17.966], [2.282, 9.858, 15.089], [5.13, 5.652, 17.601], [9.198, 5.66, 15.535], [9.03, 6.871, 13.728], [8.049, 8.667, 17.86], [10.088, 9.678, 14.071], [2.74, 7.063, 17.616], [2.534, 1.855, 15.973], [10.367, 8.031, 12.879], [1.009, 0.939, 14.759], [2.921, 2.078, 13.348], [1.132, 0.587, 17.992], [3.071, 4.076, 13.639], [0.631, 5.76, 17.649], [7.121, 9.536, 14.074], [4.108, 8.362, 14.052], [9.669, 7.656, 16.192], [8.524, 9.462, 15.748], [4.511, 0.673, 17.885], [2.829, 8.786, 19.866], [9.758, 5.987, 19.846], [4.57, 1.236, 14.81], [5.832, 7.062, 14.291]]}, "notes_on_the_results": {"known_limit": "Where our DFT code holds a lanthanide's 4f shell in the core, it uses pslibrary's PAW files with an added f projector. That projector was set by agreement with VASP, so a repeat in VASP isn't wholly independent. "}, "run_times": ["melt and quench of 2 cells with the learned potential PET-MAD, 64 runs (167 atoms): 2,096 to 4,806 s each on 4 vCPUs (AMD EPYC, Intel Xeon).", "r²SCAN relaxation in our DFT code, 128 runs (167 atoms): 538 to 2,374 s each on 16 vCPUs (AMD EPYC, Intel Xeon).", "HSE06 single point in our DFT code, 4 runs (167 atoms): 766 to 1,958 s each on 16 vCPUs (AMD EPYC, Intel Xeon)."]}